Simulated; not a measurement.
{"formula": "NaTeF5", "space_group": "Pnma", "property": "spin–orbit splittings at the band edges", "method": {"name": "r²SCAN with spin–orbit coupling", "program": "dft", "known_error": "In our tests on 11 semiconductors with no atom heavier than tellurium, r²SCAN's split-off energies were typically 5% under the measured ones (in Carrier and Wei, arXiv:cond-mat/0403409), while its gaps are usually too narrow, and its spin splittings have had only one test against measurement (Sakano et al., arXiv:1205.3005)."}, "notes": ["The bands, and so the gap, were made self-consistent with spin–orbit coupling, with no atom moved.", "The crystal has an inversion, which with time reversal keeps every level twofold, so no band's spins are split.", "The remaining notes are on the crystal's structure and ground state.", "The gap of a halide in r²SCAN is typically 25 to 35% too narrow, by our tests.", "With spin–orbit coupling a gap in r²SCAN is usually too narrow, so it needn't be nearer the real one than the gap without."], "structure": {"cell": {"a": 10.177, "b": 5.88, "c": 7.123}, "sites": [["Na", "4c", 0.0022, 0.25, 0.1802], ["Te", "4c", 0.2355, 0.25, 0.6502], ["F", "4c", 0.1928, 0.25, 0.39], ["F", "8d", 0.0991, 0.0167, 0.645], ["F", "8d", 0.1351, 0.5236, 0.0486]], "relaxed_in": "r²SCAN", "starting_structure": "a measured one from the Crystallography Open Database"}, "values": {"r²SCAN_gap_without_the_coupling_eV": 5.96, "r²SCAN_gap_with_the_coupling_eV": 5.84, "valence_top_at": "Γ", "conduction_bottom_at": "Γ", "valence_spin_splitting_meV": 0, "valence_spin_splitting_coefficient_α_eV_Å": 0, "conduction_spin_splitting_meV": 0, "conduction_spin_splitting_coefficient_α_eV_Å": 0}, "ground_state": {"method": "r²SCAN", "program": "dft", "energy_above_hull_meV_per_atom": 0, "magnetic_order": "none"}, "notes_on_the_results": {"notes": ["Without the coupling, neither edge is a threefold level that lies clear of the other bands, so no split-off energy is given."]}, "run_times": {"this_property": ["r²SCAN+SOC single point with band energies (28 atoms, 24 k-points, with a search for the band edges over many further k-points): 29 s on 16 vCPUs (AMD EPYC)."]}}